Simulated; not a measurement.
{"material": "amorphous Hf₆₈Si₂₁La₁₁ oxide", "nominal_atomic_percent": {"Hf": 23.09, "La": 3.74, "O": 66.04, "Si": 7.13}, "how_its_cells_were_made": "The learned potential PET-MAD-S 1.6 cooled 6 melts of about 100 atoms (starting temperature 4200 to 4500 K) at 93 to 99 K/ps, with its pressure corrected to DFT's, to 45% of their starting temperature, and then to 300 K in a few ps. VASP, in r²SCAN+rVV10 without spin, then relaxed each glass's atoms and volume at 0 K. Springs kept the hot anions from pairing. So fast a quench leaves more disorder than a real glass has, and the composition may really crystallise or unmix.", "cell": "Number 5 of 6. One cell's values scatter about the glass's.", "atoms_in_the_cell": {"Hf": 23, "La": 4, "O": 66, "Si": 7}, "structure": {"method": "A learned potential's quench, last relaxed in r²SCAN+rVV10 by our DFT code.", "cubic_cell_side_angstrom": 10.891, "positions_angstrom": {"Hf": [[0.61, 8.06, 7.68], [3.03, 0.49, 3.79], [8.63, 5.17, 3.68], [7.3, 10.78, 10.61], [2.91, 7.24, 4.81], [7.16, 7.69, 1.78], [1.43, 1.12, 0.96], [5.22, 5.69, 7.6], [8.8, 2.63, 0.81], [9.67, 2.5, 8.64], [3.46, 8.67, 2.05], [9.15, 0.01, 2.58], [1.36, 3.98, 3.43], [10.84, 7.68, 3.23], [7.03, 4.97, 10.39], [5.95, 9.96, 3.89], [9.26, 2.54, 5.46], [5.72, 2.63, 5.19], [10.43, 10.1, 5.44], [7.12, 0.14, 6.81], [5.59, 1.97, 1.58], [1.54, 0.16, 8.88], [5.06, 5.25, 2.44]], "La": [[10.5, 5.65, 0.39], [0.93, 4.81, 6.55], [4.47, 2.26, 8.92], [8.0, 8.02, 8.95]], "O": [[0.14, 2.14, 6.76], [4.12, 6.79, 3.19], [4.06, 1.57, 5.02], [5.63, 0.93, 10.66], [8.56, 1.62, 7.16], [2.51, 1.36, 7.49], [2.71, 1.08, 10.21], [7.02, 8.81, 0.05], [9.46, 4.07, 7.17], [4.55, 7.1, 5.98], [1.28, 3.32, 0.8], [5.36, 3.31, 3.16], [10.52, 9.69, 3.32], [6.82, 0.77, 4.81], [8.68, 9.83, 6.23], [5.83, 1.7, 7.14], [5.35, 4.32, 6.19], [6.65, 7.34, 7.14], [8.47, 1.48, 9.96], [4.39, 7.18, 8.84], [3.0, 4.59, 2.26], [0.05, 7.97, 1.12], [2.92, 5.05, 10.6], [6.51, 8.03, 4.41], [9.21, 4.2, 1.94], [7.73, 3.43, 4.61], [7.67, 9.59, 2.76], [3.82, 9.45, 4.14], [7.21, 10.24, 8.7], [10.31, 1.4, 1.53], [6.85, 5.75, 3.06], [1.92, 7.06, 6.63], [9.61, 0.91, 4.39], [1.91, 8.0, 3.21], [5.72, 9.63, 6.11], [1.97, 1.99, 2.81], [1.78, 6.83, 9.27], [10.33, 8.48, 9.51], [7.61, 5.54, 8.31], [8.93, 7.08, 2.82], [8.58, 5.89, 5.59], [3.23, 8.18, 0.16], [5.43, 8.76, 2.11], [9.26, 9.98, 0.61], [5.78, 6.05, 0.75], [1.45, 0.4, 5.2], [2.11, 5.44, 4.61], [0.22, 1.52, 9.48], [4.06, 2.92, 0.61], [0.38, 10.04, 7.35], [9.96, 6.62, 7.67], [0.33, 5.67, 2.67], [2.5, 10.52, 1.93], [9.07, 3.94, 10.1], [0.01, 8.14, 5.34], [8.27, 6.52, 0.09], [5.53, 4.4, 9.18], [1.95, 3.05, 5.29], [6.86, 3.44, 0.73], [2.39, 9.12, 8.66], [3.16, 4.81, 7.94], [7.59, 1.15, 1.64], [0.78, 4.5, 9.03], [0.85, 10.26, 10.78], [10.43, 3.92, 4.51], [4.93, 0.52, 2.73]], "Si": [[5.91, 8.02, 5.89], [2.79, 3.89, 0.82], [2.2, 5.22, 9.17], [1.62, 1.72, 6.16], [3.12, 7.89, 9.49], [10.57, 9.17, 0.08], [8.79, 5.57, 7.15]]}}, "density": {"method": "The volume that VASP's r²SCAN+rVV10 gave after the learned potential's quench.", "known_error": "It was 4% from the measured density (root mean square) in 45 oxide glasses and dense films.", "g_per_cm3": 7.6}, "thermal_conductivity": {"method": "Calculated by the harmonic theory of Allen and Feldman, in r²SCAN+rVV10 without spin, by our plane-wave PAW DFT code. That relaxed the cell's atoms again at its volume, to 0.003 eV/Å, and found its force constants by perturbation theory, at 500 eV and Γ. They were interpolated to 4×4×4 wavevectors, with the long-ranged forces of the Born charges. A mode's diffusivity sums its couplings to the others by the heat flux, and we gave that sum's delta function a Gaussian's standard deviation of 1.1 meV, which is four spacings of the lower half of the modes. The modes have Bose–Einstein statistics, and the structure is frozen at every temperature. Anharmonicity, the long free paths of sound waves, any electrons' heat and a film's interfaces are left out.", "known_error": "It usually reads low, and it failed its check on films. For about 55 bulk oxide glasses at room temperature, it gave a median 0.8 of the measured value, and 0.65 to 1.1 for eight in ten. About a quarter of those were measured as diffusivities, which we multiplied by our own heat capacities. For 19 oxide and nitride films the median was 0.8 too, but that range was 0.5 to 1.6, and it predicted the changes between one laboratory's films no better than assuming none. In–Zn and In–Ga–Zn oxides read 0.45 to 0.75, and no oxide of Hf or Zr could be checked. Other temperatures are nearly unchecked, and the cold values can be much lower still, as Si₃N₄'s was at 100 K.", "at_300_k_w_per_m_k": 0.779, "along_x_y_and_z_at_300_k_w_per_m_k": [0.712, 0.818, 0.808], "by_temperature_w_per_m_k": {"100 K": 0.388, "150 K": 0.534, "200 K": 0.643, "250 K": 0.722, "300 K": 0.779, "400 K": 0.852, "500 K": 0.893, "600 K": 0.918}}, "dielectric_response": {"method": "Perturbation theory in r²SCAN+rVV10 by our DFT code, on a shifted 2×2×2 mesh, with the ions' part from the harmonic modes at Γ. One soft mode can dominate that part in a cell.", "known_error": "These weren't themselves checked against measurements. In 356 oxide cells both constants were a median 2% above those of a method in VASP, whose static constant erred by about 25% against measured oxides. That one was 1.6 to 1.8 times too high for five of nine films with much La or Zr, and only 0.4 to 0.6 of the four highest measured constants, those of Nb₂O₅, SrTa₂O₆, LaLuO₃ and a bismuth borate.", "electronic_dielectric_constant": 3.93, "static_dielectric_constant": 17.3, "mean_born_charges_e": {"Hf": 5.02, "La": 4.17, "O": -2.37, "Si": 3.46}}, "run_times": ["r²SCAN+rVV10 relaxation, perturbation theory with a field and Allen–Feldman sums in our DFT code (100 atoms): 809 s on 16 vCPUs (AMD EPYC)."]}